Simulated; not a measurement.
{"formula": "HfPd8Zn2", "space_group": "C2/m", "property": "optical response and colour of a metal", "method": {"name": "r²SCAN", "program": "dft", "known_error": "In our tests on 21 metals, its reflectance near 633 nm missed the measured one by 4 percentage points in the median, but by 19 to 28 in copper, TiN and AuAl₂, and in an earlier test by 38 in VN."}, "notes": ["The spectrum is that of independent particles, without local fields or spin–orbit coupling. The free electrons' damping isn't calculated, but taken as 0.1 eV. The transitions between bands are smeared by 0.1 eV, and their lifetimes, which would smooth peaks and dips, are left out.", "A reflectance is a flat surface's at normal incidence, and the colour is that of its mirror reflection in daylight. They and ε are means over polarisations. The film is free-standing and has that mean ε, and the sunlight is AM1.5G. The sphere is far smaller than the wavelength, and a value for a range is a mean over photon energy.", "The lowest plasmon is taken as the first energy at which ε₁ rises through zero with an ε₂ under 2, or under 5 if that zero is sharp."], "structure": {"cell": {"a": 13.881, "b": 4.025, "c": 6.221, "beta": 107.86}, "sites": [["Hf", "2a", 0, 0, 0], ["Pd", "4i", 0.0998, 0, 0.463], ["Pd", "4i", 0.1813, 0, 0.9241], ["Pd", "4i", 0.3568, 0, 0.801], ["Pd", "4i", 0.4566, 0, 0.2719], ["Zn", "4i", 0.2776, 0, 0.3521]], "relaxed_in": "r²SCAN", "starting_structure": "a calculated one from the Alexandria database"}, "values": {"unscreened_plasma_energy_of_free_electrons_eV": 3.41, "least_unscreened_plasma_energy_over_polarisations_eV": 2.9, "polarisation_of_plasmon_and_onset": "in the direction in which the crystal conducts best", "lowest_plasmon_eV": null, "interband_onset_eV": null, "reflectance_percent": {"450 nm": 54, "550 nm": 57, "633 nm": 59, "650 nm": 59}, "permittivity_at_633_nm": {"ε1": -4.0, "ε2": 23}, "interband_ε2": {"0.5 eV": 71, "0.75 eV": 49, "1 eV": 41, "1.25 eV": 37, "1.5 eV": 30, "2 eV": 22, "3 eV": 15, "5 eV": 6.6}, "plasmonic_quality_−ε1/ε2_at_633_nm": 0.17, "colour_CIELAB": {"L*": 80, "a*": 1, "b*": 2, "C*": 2}, "sunlight_absorbed_by_an_opaque_piece_percent": 38, "daylight_through_a_10_nm_film_percent": 21, "width_of_hyperbolic_range_eV": 0.0, "absorption_of_a_small_sphere_in_water_um2_per_um3": {"400 to 700 nm": 15, "700 to 1350 nm": 4.4}, "mean_interband_ε2_from_800_to_2500_nm": 43}, "ground_state": {"method": "r²SCAN", "program": "dft", "energy_above_hull_meV_per_atom": 57, "magnetic_order": "none"}, "notes_on_the_results": {"notes": ["The free electrons' plasma energy is 3.41 eV (4.0 perpendicular to the bc plane, 3.2 along c and 2.9 along b). The plasmon is given for light polarised in the direction in which the crystal conducts best. That polarisation's ε₁ first rises through zero at 9.23 eV, but with an ε₂ of 2.5 that is too damped to count as a plasmon. With such a loss a zero counts only if its width is under a fifth of its energy, and this one's width is 7.02 eV. That polarisation has no plasmon up to 24 eV.", "For light polarised in the direction in which the crystal conducts best, the ε₂ of the transitions between bands is already over 1 at 0.3 eV, the lowest energy that is looked at, so no onset is given.", "At 633 nm, depending on the polarisation, the reflectance runs from 56 to 61%, a contrast of 5 points.", "The absorption of a small sphere of it in water has no strong, clear peak between 0.5 and 5 eV, but rises to 78 μm² per μm³ by 5 eV. The sphere's plasmon needs ε₁ near −3.5 and a small ε₂.", "From 0.68 eV to 1.25 eV, ε₁ is negative for one polarisation and positive for another. But to count as hyperbolic it has to be larger in size than ε₂ in both, and no such range is 0.05 eV wide. Within that stretch it comes nearest at 1.02 eV, where ε is −14 + 44i at 10° from c and 4.9 + 44i along b."]}, "run_times": {"this_property": ["r²SCAN single point with independent-particle optics (11 atoms, 432 k-points, 194 bands, k·p interpolation between the k-points): 2.7 min on 16 vCPUs (AMD EPYC)."]}}